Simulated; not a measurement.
{"formula": "La2Ti2O7", "space_group": "P2_1", "property": "relaxed structure and ground state", "method": {"name": "rVV10", "program": "VASP 6.6.1", "in_general": "The crystal is relaxed with density functional theory in VASP, a plane-wave PAW code, using rVV10, a nonlocal van der Waals functional, with spin. DFT starts from a learned potential's guess (PET-MAD or PET-OMat) where that lies near the starting structure, and from the starting structure too where the guess goes far. A few collinear magnetic orders are tried wherever a moment survives, and the relaxation keeps the starting symmetry unless such an order lowers it. All this is at 0 K, for perfectly ordered crystals, without zero-point energy, spin–orbit coupling or a Hubbard U. VASP gives the energies, forces and stresses, and our own optimiser moves the atoms and the cell, with the stress corrected for the finite cutoff."}, "structure": {"cell": {"a": 7.846, "b": 5.623, "c": 13.204, "beta": 98.59}, "sites": [["La", "2a", 0.1471, 0, 0.0816], ["La", "2a", 0.227, 0.5927, 0.4036], ["La", "2a", 0.2794, 0.0981, 0.6154], ["La", "2a", 0.3504, 0.5465, 0.8889], ["Ti", "2a", 0.0324, 0.5862, 0.6204], ["Ti", "2a", 0.0772, 0.0539, 0.8228], ["Ti", "2a", 0.4164, 0.5497, 0.1736], ["Ti", "2a", 0.4723, 0.0876, 0.3778], ["O", "2a", 0.0355, 0.3324, 0.5188], ["O", "2a", 0.0285, 0.8992, 0.6856], ["O", "2a", 0.0844, 0.7927, 0.9074], ["O", "2a", 0.1073, 0.3908, 0.7281], ["O", "2a", 0.1232, 0.2739, 0.9306], ["O", "2a", 0.1741, 0.6369, 0.1957], ["O", "2a", 0.2229, 0.0495, 0.391], ["O", "2a", 0.2733, 0.6669, 0.5931], ["O", "2a", 0.3275, 0.0169, 0.8084], ["O", "2a", 0.3812, 0.2777, 0.1035], ["O", "2a", 0.404, 0.7634, 0.0601], ["O", "2a", 0.4369, 0.4031, 0.3157], ["O", "2a", 0.4744, 0.3321, 0.5206], ["O", "2a", 0.4923, 0.8958, 0.2689]], "relaxed_in": "rVV10", "starting_structure": "a measured one from the Crystallography Open Database", "before_relaxation": {"space_group": "P2_1", "cell": {"a": 7.8, "b": 5.546, "c": 13.011, "beta": 98.6}, "sites": [["La", "2a", 0.1475, 0, 0.0836], ["La", "2a", 0.2259, 0.587, 0.4007], ["La", "2a", 0.2789, 0.0913, 0.6138], ["La", "2a", 0.3502, 0.5387, 0.8909], ["Ti", "2a", 0.032, 0.5783, 0.6191], ["Ti", "2a", 0.078, 0.0467, 0.8228], ["Ti", "2a", 0.4167, 0.5438, 0.1737], ["Ti", "2a", 0.4729, 0.0815, 0.38], ["O", "2a", 0.03, 0.3173, 0.516], ["O", "2a", 0.033, 0.8813, 0.687], ["O", "2a", 0.089, 0.7873, 0.909], ["O", "2a", 0.098, 0.3723, 0.726], ["O", "2a", 0.121, 0.2633, 0.932], ["O", "2a", 0.175, 0.6203, 0.2], ["O", "2a", 0.224, 0.0423, 0.391], ["O", "2a", 0.275, 0.6433, 0.59], ["O", "2a", 0.327, 0.0183, 0.812], ["O", "2a", 0.387, 0.2723, 0.102], ["O", "2a", 0.401, 0.7523, 0.06], ["O", "2a", 0.441, 0.3863, 0.311], ["O", "2a", 0.479, 0.3153, 0.52], ["O", "2a", 0.483, 0.8783, 0.271]]}}, "values": {"volume_Å3_per_atom": 13.09, "density_g_per_cm3": 5.6, "formation_energy_eV_per_atom": -3.564, "band_gap_eV": 2.84, "least_direct_gap_eV": 2.85, "magnetic_order": "none"}, "measured": ["Measured at an unlisted temperature: a = 7.800 Å, b = 5.546 Å, c = 13.011 Å and β = 98.60° (Gasperin, Acta Crystallographica B, 1975; COD 1001022). The relaxed volume is 3.5% larger. In the measured cell, the relaxed fractional coordinates put every atom within 0.09 Å of its measured place."], "notes_on_the_results": {"notes": ["Relaxed La₂Ti₂O₇: space group P2_1, 44 atoms in the primitive cell, 13.09 Å³ per atom, 5.60 g/cm³", "Neighbours: La1 has 7 O at 2.40 to 2.56 Å [2 more O at 3.43 to 3.49 Å]. La2 has 10 O at 2.40 to 3.06 Å [2 more O at 3.37 to 3.39 Å]. La3 has 9 O at 2.44 to 2.94 Å [3 more O at 3.19 to 3.21 Å]. La4 has 8 O at 2.46 to 2.85 Å [2 more O at 3.16 to 3.19 Å]. Ti1, Ti2, Ti3 and Ti4 have 6 O (5 at 1.79 to 2.03 and 1 at 2.30 to 2.35 Å) [TiO₆ octahedron, uneven bonds, angles 78 to 103°]. O1 and O13 have 2 Ti (1 at 1.96 to 1.97 and 1 at 2.30 to 2.33 Å) and 3 La at 2.49 to 2.78 Å. O2, O6, O8 and O12 have 2 Ti at 1.96 to 2.03 Å (138 to 149° apart) and 2 La at 2.40 to 2.73 Å. O3, O5 and O11 have 1 Ti at 1.84 to 1.91 Å and 3 La at 2.46 to 2.56 Å. O4 and O14 have 2 Ti (1 at 1.82 and 1 at 2.30 to 2.35 Å) (150 to 151° apart) and 2 La at 2.71 to 2.78 Å. O7 has 2 Ti at 2.00 Å (165° apart) and 3 La (1 at 2.57, 1 at 2.94 and 1 at 3.06 Å). O9 has 2 Ti at 2.00 and 2.01 Å (163° apart) and 2 La at 2.56 and 2.85 Å. O10 has 1 Ti at 1.79 Å and 2 La at 2.40 and 2.46 Å. The shortest La–Ti distance is 3.36 Å, Ti–Ti 3.72 Å and La–La 3.91 Å.", "Formation energy: −3.564 eV per atom, from double hcp La (space group P6_3/mmc), hcp Ti (space group P6_3/mmc) and O₂ molecules.", "Magnetism: no moments survive from a start with parallel spins.", "Band gap (rVV10): 2.84 eV, indirect, from a point near k = (0, 0.17, 0) to Γ. At their nearest, the two edges' k-points lie 0.19 Å⁻¹ apart. The least direct gap is 2.85 eV, at Γ. Here k is in the reciprocal axes of the conventional cell."]}, "run_times": {"this_calculation": ["The learned potential PET-MAD, first guess at the structure, which DFT may not use (44 atoms): 22 s on 4 vCPUs (AMD EPYC).", "VASP, rVV10 single point, 2 runs (44 atoms): 63 min (12 k-points, spin-polarised, light settings) and 2.6 h (36 k-points) on 32 vCPUs (AMD EPYC).", "The learned potential PET-OMat, finite-difference Hessian to precondition DFT's relaxation (44 atoms): 35 s on 4 vCPUs (AMD EPYC).", "VASP, rVV10 relaxation (44 atoms, 12 k-points, 9 steps): 75 min on 32 vCPUs (AMD EPYC).", "VASP, rVV10 single point with band energies (44 atoms, 18 k-points, bands at 86 k-points): 88 min on 32 vCPUs (AMD EPYC).", "Together these used 203 vCPU-hours."]}}